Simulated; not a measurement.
{"formula": "Fe4PdPt", "space_group": "F-43m", "property": "relaxed structure and formation energy", "method": {"name": "r²SCAN", "program": "dft", "known_error": "On magnetic metals in our tests, it missed measured formation enthalpies by 0.08 eV per atom and volumes by 2% on average. Its competing phases and elements may have used any of our builds. Put on one zero, their energies agreed within 0.13 meV per atom in nine of ten, but about one magnetic run in fifty ended in another state."}, "notes": ["A learned potential took the relaxation's first steps, and DFT finished it. No distortion of lower symmetry was looked for, except any that an order of spins or orbitals brings, so the crystal may be unstable against one.", "The values with spin–orbit coupling rest on a further run, with no atom moved and the spins started along c. All the others leave it out.", "The hull is built from a list of measured and predicted phases of these elements, in the same method. Most of those were relaxed by a learned potential and then loosely by DFT, which in a few left the potential's cell as it was.", "In our tests the cohesive energies of 22 transition metals missed by 0.4 eV per atom on average, and a compound carries its elements' errors in proportion.", "The states at the Fermi level are averaged over about 0.1 eV.", "The formation energy is relative to ferromagnetic bcc Fe, fcc Pd (ferromagnetic in r²SCAN, unlike the real metal; the moments lower that metal by about 10 meV per Pd atom) and fcc Pt.", "Our list of phases has no other structure of this formula, so none was compared.", "r²SCAN puts the magnetic metals Cr, Fe and Co too low in energy beside many of their compounds, so one that has been made can seem unstable, most of all where that element is among its competing phases. In our tests, the formation energies of CoSb, Co₂P, Zr₂Co, HfCo₂, FeGe, FeSi and Cr₃Si lay about 0.1 to 0.2 eV per atom above measured ones, but those of Pt's alloys with Cr or Fe (CrPt₃, FePt, FePt₃ and Fe₃Pt) lay about as far below.", "r²SCAN can give a metal moments that are too large, or that the real one lacks, and can choose the wrong order."], "structure": {"cell": {"a": 6.781}, "sites": [["Fe", "16e", 0.6247, 0.6247, 0.6247], ["Pd", "4a", 0, 0, 0], ["Pt", "4c", 0.25, 0.25, 0.25]], "relaxed_in": "r²SCAN", "before_relaxation": {"source": "a calculated one from the Alexandria database", "space_group": "F-43m", "cell": {"a": 6.775}, "sites": [["Fe", "16e", 0.6251, 0.6251, 0.6251], ["Pd", "4a", 0, 0, 0], ["Pt", "4c", 0.25, 0.25, 0.25]]}}, "values": {"formation_energy_eV_per_atom": -0.098, "energy_above_hull_meV_per_atom": 86, "cohesive_energy_eV_per_atom": 4.84, "band_gap_eV": 0.0, "states_at_fermi_level_per_eV_per_atom": 0.47, "unenhanced_sommerfeld_coefficient_mJ_per_K2_per_mol_of_atoms": 1.11, "density_g_per_cm3": 11.18, "volume_Å3_per_atom": 12.99, "magnetic_order": "ferromagnetic", "kind_of_order_is_decided_in_this_method": true, "net_moment_μB_per_formula_unit": 11.99, "formation_energy_with_spin_orbit_eV_per_atom": -0.092, "band_gap_with_spin_orbit_eV": 0.0, "states_at_fermi_level_with_spin_orbit_per_eV_per_atom": 0.47, "dimensions_of_bonding": 3, "is_polar": false, "nearest_neighbours_Å": {"Fe–Fe": 2.39, "Fe–Pd": 2.81, "Fe–Pt": 2.81}, "neighbours": {"Fe": "6 Fe (3 at 2.39 and 3 at 2.40 Å), 3 Pt at 2.81 Å and 3 Pd at 2.81 Å [icosahedron]", "Pd": "12 Fe at 2.81 Å and 4 Pt at 2.94 Å", "Pt": "12 Fe at 2.81 Å and 4 Pd at 2.94 Å"}, "lowest_mixture_of_other_formulas": [{"formula": "Fe3Pt", "space_group": "Pm-3n", "share_of_atoms": 0.5, "formation_energy_eV_per_atom": -0.207, "structure_is_from": "Alexandria"}, {"formula": "FePd2", "space_group": "I4/mmm", "share_of_atoms": 0.25, "formation_energy_eV_per_atom": -0.161, "structure_is_from": "Alexandria"}, {"formula": "Fe5Pt", "space_group": "Cmmm", "share_of_atoms": 0.25, "formation_energy_eV_per_atom": -0.16, "structure_is_from": "Alexandria"}], "energy_above_that_mixture_meV_per_atom": 86}, "notes_on_the_results": {"notes": ["The Fe₃Pt in the mixture lies 52 meV per atom below a measured form, which is in space group Pm-3m (COD 1523353)."]}, "run_times": {"relaxation_and_ground_state": ["The learned potential PET-OMat, first guess at the structure, which DFT may not use (6 atoms): 9 s on 4 vCPUs (AMD EPYC).", "r²SCAN single point, 12 runs: from 7 s (6 atoms, 432 k-points, light settings) to 61 s (12 atoms, 216 k-points, spin-polarised, light settings) on 4 vCPUs (Intel Xeon), summing to 5.4 min.", "r²SCAN single point (12 atoms, 700 k-points, spin-polarised): 25 s on 16 vCPUs (Intel Xeon).", "r²SCAN relaxation (6 atoms, 8×8×8 k-mesh, spin-polarised, 5 steps): 23 s on 4 vCPUs (Intel Xeon).", "r²SCAN relaxation, 3 runs (spin-polarised): from 25 s (6 atoms, 8×8×8 k-mesh, 6 steps) to 45 s (12 atoms, 256 k-points, 5 steps) on 16 vCPUs (Intel Xeon), summing to 97 s.", "r²SCAN single point with band energies (6 atoms, 11×11×11 k-mesh, bands at 108 k-points, spin-polarised): 46 s on 4 vCPUs (Intel Xeon).", "r²SCAN single point with density of states (6 atoms, 6×6×6 k-mesh, 12×12×12 k-mesh for the density of states, spin-polarised): 21 s on 4 vCPUs (Intel Xeon).", "r²SCAN+SOC single point with density of states (6 atoms, 6×6×6 k-mesh, 12×12×12 k-mesh for the density of states): 37 s on 16 vCPUs (Intel Xeon).", "Together these used 71 vCPU-minutes."]}}